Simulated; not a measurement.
{"material": "amorphous Hf₀.₇B₀.₃O₁.₈₅ on 4H-SiC", "family": "amorphous insulators on GaN and silicon carbide", "design": {"channel": "4H-SiC", "host": "Hf", "guest": "B", "share": 0.3, "nitrogen": 0}, "what": "one cell of amorphous Hf₀.₇B₀.₃O₁.₈₅", "formula": "Hf28B12O74", "method": "Quenched from the melt with the learned potential PET-MAD, which also gave the vibrations, and relaxed with its cell in r²SCAN (our DFT code). The gap with vibrations is from one snapshot, so its difference from the gap at rest is noisy. A gap is at Γ. It passes over one filled level for every 20 anions, and up to as many empty ones that are spread over fewer than ten atoms. The optical permittivity is from r²SCAN in VASP.", "check_against_measurements": {"summary": "Barriers for holes were compared with 18 photoemission values from three groups, mostly of simple oxides on GaN. A change of insulator within one group's values was 0.63 eV off, against 1.03 eV for predicting no change, but among the metal oxides alone it was hardly better than predicting no change. Barriers for electrons failed the same check (1.6 eV off, no better than no change), and oxynitrides, the interface's own dipole and the other properties are unchecked.", "properties": {"barrier for holes": {"bar": "missed, with an error in a change of 0.63 eV, where 0.5 was allowed and predicting no change gives 1.03", "least_change_taken_as_resolved": "0.65 eV"}}, "failed": {"barrier for electrons": "an error in a change of 1.63 eV, against a bar of 0.50 and 1.60 for predicting no change"}}, "known_limit": "Against 12 measured cases on GaN and SiC, ten of this method's conduction edges were within about 0.8 eV, as often high as low. MgO's was about 3 eV too low, and that of an oxide of Al and Ti 1.5 eV too high. So a change in the barrier for electrons between insulators was no better than predicting none.", "caveats": ["By our own rule, a cell is partly crystallised if its cations' strongest Bragg peak is over half a perfect crystal's. Glassy ones have 0.15 to 0.4 of it, and some lie between.", "The hybrid's gaps of these glasses can miss those of real films by about 2 eV either way. Silica's is 9.9 eV against a measured 8.9 (Afanas'ev and Stesmans, 2000), and MgO's barriers on GaN are 2.3 eV for holes and 0.1 for electrons, against a measured 1.2 and 2.8 (Supardan and colleagues, 2019)."], "quench_ps": 13.8, "partly_crystallised": false, "density_g_cm3": 7.009, "optical_permittivity_zz": 3.491, "gap_ev": {"r2scan": 4.883, "hse06": 6.037, "dielectric_dependent_pbe0": 7.171, "dielectric_dependent_pbe0_with_vibrations": 6.9}, "cations": {"B": {"anions_around": 3.083, "median_bond_angstrom": 1.375}, "Hf": {"anions_around": 6.25, "median_bond_angstrom": 2.11}}, "largest_force_left_ev_angstrom": 0.027, "structure_from_learned_potential": {"lattice_angstrom": [[11.435, 0.0, 0.0], [0.0, 11.435, 0.0], [0.0, 0.0, 11.435]], "sites_fractional": [["O", 0.7929, 0.661, 0.6426], ["O", 0.9791, 0.9108, 0.2167], ["O", 0.8491, 0.5322, 0.3813], ["Hf", 0.6445, 0.8542, 0.3063], ["B", 0.4782, 0.0511, 0.4608], ["O", 0.1402, 0.4379, 0.6006], ["O", 0.7087, 0.6109, 0.86], ["Hf", 0.754, 0.6652, 0.4652], ["Hf", 0.1705, 0.8678, 0.1184], ["O", 0.2999, 0.1655, 0.1226], ["B", 0.9387, 0.5106, 0.2955], ["O", 0.2696, 0.7075, 0.105], ["O", 0.8594, 0.7204, 0.9726], ["B", 0.5812, 0.2126, 0.5607], ["Hf", 0.2243, 0.9568, 0.4239], ["B", 0.2281, 0.1699, 0.2351], ["Hf", 0.5738, 0.1535, 0.8229], ["O", 0.6711, 0.863, 0.8896], ["Hf", 0.2509, 0.8735, 0.7364], ["O", 0.6287, 0.7937, 0.4898], ["O", 0.336, 0.4511, 0.54], ["O", 0.1887, 0.9831, 0.618], ["Hf", 0.2599, 0.1095, 0.9545], ["Hf", 0.9063, 0.117, 0.8716], ["O", 0.1431, 0.1981, 0.8603], ["O", 0.3429, 0.9294, 0.0966], ["O", 0.67, 0.5098, 0.531], ["B", 0.5883, 0.5868, 0.2572], ["O", 0.5491, 0.016, 0.7356], ["Hf", 0.9695, 0.3536, 0.6415], ["O", 0.7549, 0.9796, 0.366], ["O", 0.7127, 0.6128, 0.0608], ["O", 0.4864, 0.7444, 0.9755], ["O", 0.7471, 0.8405, 0.1546], ["O", 0.8897, 0.9656, 0.9863], ["Hf", 0.032, 0.25, 0.3695], ["Hf", 0.929, 0.9344, 0.4003], ["O", 0.9672, 0.5498, 0.6449], ["O", 0.5393, 0.4723, 0.8003], ["O", 0.6548, 0.2368, 0.4669], ["O", 0.2227, 0.2852, 0.2964], ["O", 0.0405, 0.7721, 0.0551], ["O", 0.1265, 0.018, 0.0323], ["Hf", 0.8981, 0.7505, 0.1579], ["O", 0.4175, 0.2272, 0.883], ["O", 0.5996, 0.4783, 0.3042], ["O", 0.556, 0.9207, 0.1608], ["O", 0.9977, 0.9837, 0.7855], ["O", 0.9536, 0.1976, 0.0119], ["O", 0.5593, 0.1765, 0.1864], ["Hf", 0.3797, 0.3902, 0.8292], ["Hf", 0.1248, 0.5721, 0.7364], ["O", 0.4441, 0.6235, 0.5667], ["O", 0.3839, 0.5208, 0.9614], ["Hf", 0.7104, 0.1368, 0.2948], ["O", 0.4648, 0.7954, 0.3244], ["O", 0.9358, 0.1947, 0.7158], ["O", 0.0626, 0.3856, 0.7998], ["O", 0.1054, 0.1462, 0.2239], ["B", 0.1392, 0.3193, 0.8617], ["Hf", 0.7403, 0.3892, 0.4185], ["O", 0.727, 0.3109, 0.2609], ["B", 0.7656, 0.6501, 0.962], ["O", 0.2048, 0.8675, 0.2817], ["O", 0.4868, 0.1418, 0.535], ["O", 0.6582, 0.6704, 0.3047], ["O", 0.5945, 0.2535, 0.6712], ["O", 0.0734, 0.2319, 0.5429], ["O", 0.9011, 0.1431, 0.3096], ["O", 0.1573, 0.7257, 0.6453], ["O", 0.269, 0.7871, 0.4903], ["O", 0.534, 0.0329, 0.9683], ["Hf", 0.9864, 0.8334, 0.8895], ["Hf", 0.699, 0.966, 0.0249], ["Hf", 0.4338, 0.054, 0.1925], ["Hf", 0.0305, 0.0711, 0.6199], ["O", 0.8859, 0.323, 0.4833], ["O", 0.9602, 0.7129, 0.7617], ["B", 0.3659, 0.5458, 0.6074], ["Hf", 0.2292, 0.5471, 0.0324], ["O", 0.5408, 0.0371, 0.3567], ["B", 0.2766, 0.3764, 0.2322], ["O", 0.4159, 0.8194, 0.7023], ["B", 0.2517, 0.3938, 0.6087], ["O", 0.1232, 0.5871, 0.9051], ["O", 0.311, 0.552, 0.7189], ["O", 0.2247, 0.375, 0.929], ["B", 0.9047, 0.6446, 0.6843], ["Hf", 0.5592, 0.3527, 0.1818], ["O", 0.4003, 0.9645, 0.4889], ["Hf", 0.5604, 0.5682, 0.9714], ["O", 0.2982, 0.0849, 0.31], ["O", 0.7729, 0.0842, 0.1418], ["O", 0.8478, 0.7746, 0.3652], ["O", 0.0675, 0.8193, 0.474], ["O", 0.8089, 0.397, 0.7189], ["O", 0.7335, 0.1181, 0.8897], ["O", 0.1583, 0.8215, 0.8694], ["Hf", 0.9604, 0.0795, 0.137], ["O", 0.5118, 0.6078, 0.1655], ["O", 0.9538, 0.5958, 0.215], ["O", 0.2904, 0.3207, 0.6936], ["Hf", 0.4521, 0.7863, 0.5148], ["Hf", 0.6887, 0.5072, 0.7095], ["B", 0.1559, 0.7685, 0.5321], ["O", 0.3273, 0.984, 0.8532], ["O", 0.5855, 0.4038, 0.0254], ["O", 0.2103, 0.4579, 0.1785], ["Hf", 0.5064, 0.8924, 0.851], ["O", 0.3942, 0.3705, 0.2196], ["O", 0.8972, 0.9881, 0.5595], ["O", 0.0744, 0.0472, 0.4291], ["O", 0.9962, 0.407, 0.3004], ["Hf", 0.4294, 0.7722, 0.1417]]}, "structure_after_r2scan": {"lattice_angstrom": [[11.443, 0.169, 0.249], [0.169, 11.77, -0.036], [0.249, -0.036, 11.11]], "sites_fractional": [["O", 0.7985, 0.6511, 0.6301], ["O", 0.9833, 0.908, 0.2238], ["O", 0.8386, 0.5303, 0.3592], ["Hf", 0.6484, 0.8585, 0.3096], ["B", 0.4843, 0.0481, 0.4666], ["O", 0.1468, 0.4236, 0.5956], ["O", 0.7139, 0.6135, 0.8593], ["Hf", 0.7461, 0.6585, 0.4572], ["Hf", 0.1675, 0.8706, 0.1246], ["O", 0.3012, 0.1635, 0.1179], ["B", 0.935, 0.5106, 0.2754], ["O", 0.2667, 0.7122, 0.1091], ["O", 0.8616, 0.7169, 0.9726], ["B", 0.5814, 0.2108, 0.5661], ["Hf", 0.2321, 0.9709, 0.4262], ["B", 0.2304, 0.1696, 0.2347], ["Hf", 0.5687, 0.1488, 0.83], ["O", 0.6665, 0.868, 0.8912], ["Hf", 0.2539, 0.876, 0.7235], ["O", 0.6263, 0.792, 0.4934], ["O", 0.3421, 0.4448, 0.5233], ["O", 0.1864, 0.9981, 0.6213], ["Hf", 0.2584, 0.1066, 0.9526], ["Hf", 0.8998, 0.1151, 0.8774], ["O", 0.1511, 0.211, 0.8722], ["O", 0.3407, 0.927, 0.0973], ["O", 0.6663, 0.5093, 0.5293], ["B", 0.584, 0.5886, 0.2539], ["O", 0.5508, 0.0141, 0.7419], ["Hf", 0.9735, 0.3511, 0.645], ["O", 0.7638, 0.9749, 0.368], ["O", 0.7101, 0.6131, 0.0646], ["O", 0.4872, 0.7444, 0.9743], ["O", 0.7516, 0.8411, 0.1544], ["O", 0.8872, 0.9634, 0.9862], ["Hf", 0.0264, 0.2624, 0.3578], ["Hf", 0.9315, 0.9093, 0.4163], ["O", 0.9744, 0.554, 0.6673], ["O", 0.544, 0.4784, 0.7983], ["O", 0.66, 0.2385, 0.4729], ["O", 0.2163, 0.2864, 0.2894], ["O", 0.0426, 0.7806, 0.0507], ["O", 0.1265, 0.0177, 0.0354], ["Hf", 0.9022, 0.751, 0.1573], ["O", 0.414, 0.2303, 0.8873], ["O", 0.6027, 0.4807, 0.2953], ["O", 0.5571, 0.9146, 0.1591], ["O", 0.9974, 0.9907, 0.7858], ["O", 0.9504, 0.189, 0.0197], ["O", 0.5616, 0.1757, 0.1895], ["Hf", 0.3873, 0.391, 0.827], ["Hf", 0.1364, 0.557, 0.7397], ["O", 0.4301, 0.6239, 0.542], ["O", 0.383, 0.5267, 0.9613], ["Hf", 0.7126, 0.134, 0.3036], ["O", 0.4602, 0.803, 0.3277], ["O", 0.937, 0.1986, 0.7221], ["O", 0.0608, 0.3869, 0.8058], ["O", 0.109, 0.1405, 0.2317], ["B", 0.1424, 0.3274, 0.8668], ["Hf", 0.7399, 0.3898, 0.4131], ["O", 0.7232, 0.3049, 0.259], ["B", 0.7673, 0.6505, 0.9646], ["O", 0.2091, 0.8703, 0.2921], ["O", 0.492, 0.1403, 0.5384], ["O", 0.6461, 0.6726, 0.3034], ["O", 0.5888, 0.2494, 0.6806], ["O", 0.065, 0.2251, 0.5306], ["O", 0.8985, 0.158, 0.3089], ["O", 0.161, 0.7067, 0.6503], ["O", 0.2594, 0.8114, 0.5138], ["O", 0.5197, 0.038, 0.9835], ["Hf", 0.9848, 0.836, 0.8822], ["Hf", 0.6989, 0.9647, 0.0271], ["Hf", 0.4435, 0.055, 0.1776], ["Hf", 0.0213, 0.0701, 0.6166], ["O", 0.8907, 0.3428, 0.4811], ["O", 0.9407, 0.743, 0.7431], ["B", 0.3675, 0.5387, 0.5896], ["Hf", 0.2278, 0.5574, 0.0371], ["O", 0.5495, 0.0311, 0.3583], ["B", 0.2781, 0.3757, 0.2326], ["O", 0.4234, 0.815, 0.7052], ["B", 0.2622, 0.3864, 0.5994], ["O", 0.1228, 0.5988, 0.907], ["O", 0.3207, 0.5403, 0.7102], ["O", 0.2263, 0.3918, 0.9217], ["B", 0.9075, 0.6528, 0.682], ["Hf", 0.562, 0.3489, 0.182], ["O", 0.4063, 0.9667, 0.4995], ["Hf", 0.5592, 0.5704, 0.973], ["O", 0.3053, 0.0914, 0.3107], ["O", 0.7736, 0.0753, 0.1481], ["O", 0.8425, 0.7651, 0.3578], ["O", 0.0515, 0.7873, 0.4858], ["O", 0.8103, 0.3954, 0.718], ["O", 0.7262, 0.1144, 0.8992], ["O", 0.1571, 0.83, 0.8579], ["Hf", 0.9617, 0.0751, 0.1461], ["O", 0.5032, 0.611, 0.167], ["O", 0.9649, 0.5977, 0.2026], ["O", 0.3061, 0.3203, 0.6871], ["Hf", 0.4502, 0.7855, 0.5136], ["Hf", 0.6964, 0.5108, 0.7101], ["B", 0.1488, 0.7615, 0.5424], ["O", 0.3267, 0.9822, 0.8449], ["O", 0.5852, 0.4072, 0.0236], ["O", 0.2181, 0.4625, 0.1827], ["Hf", 0.5003, 0.8921, 0.854], ["O", 0.3958, 0.365, 0.2256], ["O", 0.8888, 0.9821, 0.5704], ["O", 0.066, 0.0217, 0.4326], ["O", 0.987, 0.4058, 0.2731], ["Hf", 0.4252, 0.7753, 0.1465]]}, "run_times": ["r²SCAN and HSE06 on the channel's crystal in our DFT code (8 atoms): 8 s on 16 vCPUs (Intel Xeon).", "melt, quench and vibrations of the glass with PET-MAD, 6 runs (114 atoms): 2,538 to 2,713 s each on 4 vCPUs (AMD EPYC).", "r²SCAN relaxation of the glass in our DFT code, 6 runs (114 atoms): 170 to 969 s each on 16 vCPUs (AMD EPYC, Intel Xeon).", "levels of the glass in our DFT code, once with HSE06 and twice with dielectric-dependent PBE0, 6 runs (114 atoms): 505 to 909 s each on 16 vCPUs (AMD EPYC, Intel Xeon).", "melt and quench of the insulator on the channel with PET-MAD, 10 runs (277 atoms): 1,124 to 2,209 s each on 16 vCPUs (AMD EPYC, Intel Xeon).", "r²SCAN relaxation of the stack in our DFT code, 10 runs (373 atoms): 252 to 742 s each on 16 vCPUs (Intel Xeon)."]}